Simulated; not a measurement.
{"formula": "Ba2Ru3O8", "space_group": "C2/m", "property": "magnetic ground state among collinear orders", "method": {"name": "r²SCAN", "program": "dft", "known_error": "On insulators without a U in our tests, it told rightly whether a magnet has a net moment or is an antiferromagnet in 124 of 135, missed measured ordered moments by 0.4 μB on average, and gave an order to 9 of 22 that really have none. Its competing phases and elements may have used one too. Put on one zero, their energies agreed within 0.13 meV per atom in nine of ten, but about one magnetic run in fifty ended in another state."}, "notes": ["The moments are spins alone, and a site's is that within a sphere whose radius is about 0.4 of its atom's shortest bond. That holds only a third to three quarters of a 4d or 5d ion's spin.", "A label such as Ru1 counts that element's sites, in the structure's order."], "caution": "Some of these results are doubtful; see the notes after them.", "values": {"magnetic_order": "antiferromagnetic", "kind_of_order_is_decided_in_this_method": true, "net_moment_μB_per_formula_unit": 0.0, "site_moments_μB": {"Ru1": [1.01, -1.01], "Ru2": [0.99, -0.99], "O3": [0.08, -0.08, 0.02, -0.02]}, "list_of_orders": [{"order": "the ground state's order (spins opposed in all of the Ru2–Ru2 pairs at 3.12 Å, all of the Ru1–Ru2 pairs at 3.14 Å, half at 5.92 Å and half of the Ru2–Ru2 pairs at 6.06 Å)", "energy_meV_per_magnetic_atom": -31}, {"order": "spins opposed in none of the Ru2–Ru2 pairs at 3.12 Å, all of the Ru1–Ru2 pairs at 3.14 Å, all at 5.92 Å and none of the Ru2–Ru2 pairs at 6.06 Å", "energy_meV_per_magnetic_atom": 0}, {"order": "spins opposed in none of the Ru2–Ru2 pairs at 3.12 Å, all of the Ru1–Ru2 pairs at 3.14 Å, none at 5.92 Å and all of the Ru2–Ru2 pairs at 6.06 Å", "energy_meV_per_magnetic_atom": 0.1}]}, "structure": {"cell": {"a": 12.1, "b": 6.38, "c": 5.374, "beta": 110.41}, "sites": [["Ba", "4i", 0.2828, 0, 0.822], ["Ru", "2a", 0, 0, 0], ["Ru", "4h", 0, 0.2553, 0.5], ["O", "4i", 0.0884, 0, 0.3999], ["O", "4i", 0.402, 0, 0.5134], ["O", "8j", 0.0894, 0.2137, 0.8784]], "relaxed_in": "r²SCAN", "starting_structure": "a calculated one from the Alexandria database"}, "ground_state": {"method": "r²SCAN", "program": "dft", "energy_above_hull_meV_per_atom": 67}, "notes_on_the_results": {"notes": ["By their coarse meshes of k-points, the list's energies can be several meV off.", "Spins are opposed in all of the Ru2–Ru2 pairs at 3.12 Å and in all of the Ru1–Ru2 pairs at 3.14 Å. The spins form alternating (110) layers, 1.4 to 2.7 Å apart.", "This is the lowest state found from 14 collinear starts. The list's distances and energies, per Ru, are from rougher runs with fewer k-points, on the structure relaxed from parallel spins. With the two compared states relaxed and with the full k-points, this state lies 40 meV per Ru below the state that parallel spins led to. Some spins of a parallel start turned over by themselves, so there is no relaxed parallel state to compare with. The list leaves out further states, from +8.6 up.", "In its magnetic order, a distortion strains the crystal by up to 0.4% and shifts atoms by up to 0.03 Å, which is averaged out in the structure that is given. Before that averaging, Ru1 has 6 O (2 at 1.96, 2 at 2.01 and 2 at 2.04 Å).", "Without a U, the gap in r²SCAN of a compound with moments on an open d shell can be several times too narrow.", "The ground state leaves out spin–orbit coupling, which is strong on Ru, and can change or remove the moments, and with them the order and any gap."]}}